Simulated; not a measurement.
{"formula": "ZnCoGe2O6", "space_group": "P2_1/c", "property": "relaxed structure and formation energy", "method": {"name": "r²SCAN+U (U = 2.3 eV on Co)", "program": "dft", "known_error": "On oxides and halides with a U in our tests, it missed measured formation enthalpies by 0.03 eV per atom and volumes by 1% on average. Its competing phases and elements may have used any of our builds. Put on one zero, their energies agreed within 0.13 meV per atom in nine of ten, but about one magnetic run in fifty ended in another state."}, "notes": ["A learned potential took the relaxation's first steps, and DFT finished it. No distortion of lower symmetry was looked for, except any that an order of spins or orbitals brings, so the crystal may be unstable against one.", "The hull is built from a list of measured and predicted phases of these elements, in the same method. Most of those were relaxed by a learned potential and then loosely by DFT, which in a few left the potential's cell as it was.", "The energies of the metals with a U, and of O₂, F₂ and Cl₂, each have a shift that is fitted to measured formation enthalpies.", "A label such as Ge1 counts that element's sites, in the structure's order.", "The formation energy is relative to hcp Zn, Co's fitted energy, diamond Ge and O₂'s fitted energy.", "The relaxed crystal is itself among the listed phases, one from the Materials Project.", "In our tests on oxides, the gap in r²SCAN with a U missed measured ones by 0.5 eV on average, and was about as often too wide as too narrow.", "r²SCAN+U can choose the wrong magnetic order, or give one to a crystal that really has none."], "caution": "Some of these results are doubtful; see the notes after them.", "values": {"formation_energy_eV_per_atom": -1.746, "energy_above_hull_meV_per_atom": 42, "band_gap_eV": 2.26, "gap_is_direct": false, "least_direct_gap_eV": 2.3, "density_g_per_cm3": 5.24, "volume_Å3_per_atom": 11.59, "magnetic_order": "antiferromagnetic", "kind_of_order_is_decided_in_this_method": true, "net_moment_μB_per_formula_unit": 0.0, "dimensions_of_bonding": 3, "is_polar": false, "nearest_neighbours_Å": {"Ge–O": 1.72, "Zn–O": 1.96, "Co–O": 2.07}, "neighbours": {"Zn": "6 O at 1.96 to 2.47 Å [ZnO₆ octahedron, uneven bonds, angles 73 to 108°]", "Co": "6 O at 2.07 to 2.20 Å [CoO₆ octahedron, angles 82 to 101°]", "Ge1 and Ge2": "4 O at 1.72 to 1.79 Å [GeO₄ tetrahedron, angles 97 to 118°]", "O1 and O6": "2 Ge at 1.76 to 1.79 Å (122 to 128° apart) and 1 Zn at 2.36 to 2.47 Å", "O2 and O4": "1 Ge at 1.74 to 1.75 Å, 1 Zn at 2.06 to 2.11 Å and 2 Co at 2.07 to 2.20 Å", "O3 and O5": "1 Ge at 1.72 to 1.73 Å, 1 Zn at 1.96 to 2.01 Å and 1 Co at 2.07 to 2.08 Å"}, "shortest_distances_of_other_pairs_Å": {"Zn–Ge": 2.89, "Zn–Co": 3.02, "Ge–Ge": 3.13, "Co–Co": 3.21, "Co–Ge": 3.35}, "lowest_mixture_of_other_formulas": [{"formula": "ZnCoGeO4", "space_group": "P4_122", "share_of_atoms": 0.7, "formation_energy_eV_per_atom": -1.733, "structure_is_from": "OQMD"}, {"formula": "GeO2", "space_group": "P4_2/mnm", "share_of_atoms": 0.3, "formation_energy_eV_per_atom": -1.917, "structure_is_from": "the Materials Project"}], "energy_above_that_mixture_meV_per_atom": 42}, "structure": {"cell": {"a": 9.644, "b": 9.111, "c": 5.408, "beta": 102.67}, "sites": [["Zn", "4e", 0.2441, 0.0005, 0.4567], ["Co", "4e", 0.2468, 0.1549, 0.9632], ["Ge", "4e", 0.059, 0.6634, 0.3231], ["Ge", "4e", 0.4535, 0.6584, 0.7525], ["O", "4e", 0.1123, 0.6826, 0.6599], ["O", "4e", 0.1274, 0.1643, 0.246], ["O", "4e", 0.141, 0.5108, 0.2314], ["O", "4e", 0.3618, 0.1656, 0.6828], ["O", "4e", 0.3745, 0.0126, 0.2136], ["O", "4e", 0.3802, 0.7169, 0.0101]], "relaxed_in": "r²SCAN+U (U = 2.3 eV on Co)", "before_relaxation": {"source": "a calculated one from the Materials Project", "space_group": "P2_1/c", "cell": {"a": 9.779, "b": 9.22, "c": 5.486, "beta": 102.01}, "sites": [["Zn", "4e", 0.2469, 0.0007, 0.455], ["Co", "4e", 0.2457, 0.153, 0.9601], ["Ge", "4e", 0.0554, 0.663, 0.3102], ["Ge", "4e", 0.4538, 0.6586, 0.7421], ["O", "4e", 0.1086, 0.6856, 0.6433], ["O", "4e", 0.1306, 0.1654, 0.2474], ["O", "4e", 0.1392, 0.5101, 0.226], ["O", "4e", 0.3618, 0.1644, 0.6852], ["O", "4e", 0.3724, 0.0101, 0.2029], ["O", "4e", 0.3826, 0.7166, 0.0017]]}}, "notes_on_the_results": {"notes": ["Through its 6 O, Zn shares edges with 3 Co and 1 Ge, and corners with 6 Ge. Through its 6 O, Co shares edges with 3 Zn and 2 Co, and corners with 6 Ge. Through its 4 O, Ge1 shares corners with 4 Zn, 3 Co and 2 Ge (Ge–O–Ge 122°). Through its 4 O, Ge2 shares an edge with 1 Zn, and corners with 2 Zn, 3 Co and 2 Ge (Ge–O–Ge 128°).", "Another structure of this formula, one from the Materials Project in space group C2/c, lies 3 meV per atom below the crystal, which counts as a tie, and its volume is about 4% smaller.", "Occupations of the d shells' natural orbitals, out of 1 for each spin, with U = 2.3 eV on Co: Co, majority 1.00 × 3, 0.99 × 2 and minority 1.00, 0.99, 0.11, 0.10, 0.03.", "The electrons with a U may settle in several states, and this is the lowest that a search found in this cell.", "The band gap is indirect, from the zone-boundary point k = (0.5, 0.5, 0) to Γ. The least direct gap lies at Γ. Here k is in the reciprocal axes of the conventional cell."]}, "run_times": {"relaxation_and_ground_state": ["The learned potential PET-OMat, first guess at the structure, which DFT may not use (40 atoms): 16 s on 4 vCPUs (AMD EPYC).", "r²SCAN+U single point, 21 runs (spin-polarised): from 12 s (40 atoms, 24 k-points) to 3.5 min (40 atoms, 84 k-points) on 16 vCPUs, summing to 17 min.", "r²SCAN+U single point, 3 runs (40 atoms, light settings): from 31 s (24 k-points) to 56 s (12 k-points, spin-polarised) on 4 vCPUs (Intel Xeon), summing to 2.2 min.", "r²SCAN+U search for the lowest filling of the orbitals, 2 runs (40 atoms, 6 k-points, spin-polarised, light settings): 81 s to 19 min each on 4 vCPUs (Intel Xeon).", "r²SCAN+U relaxation (40 atoms, 24 k-points, spin-polarised, 6 steps): 35 s on 16 vCPUs (AMD EPYC).", "r²SCAN+U single point with band energies, 2 runs (40 atoms, 84 k-points, spin-polarised): 39 s (bands at 10 k-points) and 2.8 min (bands at 67 k-points) on 16 vCPUs.", "Together these used 7.0 vCPU-hours."]}}